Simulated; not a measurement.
{"formula": "CaHoCuS3", "space_group": "Cmcm", "property": "effective masses", "method": {"name": "r²SCAN without spin–orbit coupling or phonons, as the bare bands' conductivity masses, averaged over each edge's carriers at 300 K", "program": "Our DFT code and BoltzTraP2 26.3.1", "known_error": "We have no test with 4f electrons in the core, and in our tests against HSE06 with spin–orbit coupling, r²SCAN's mean masses were 8% off for the electrons of 12 semiconductors and 13% off for the holes of nine, which were mostly too light."}, "notes": ["A carrier's mass is the harmonic mean over directions.", "The distance to the next band is the least at one k-point, among the states within 0.1 eV of the edge.", "Real 4f levels, which are left out, can lie within the gap, and then take the place of a band edge.", "Coordinates of k are in the reciprocal axes of the conventional cell.", "The remaining notes are on the crystal's structure and ground state.", "Ho is calculated as trivalent, with its 4f electrons held in the core, so their moment and levels are left out. Its PAW file is pslibrary's, regenerated with an added f projector that was set by agreement with VASP.", "r²SCAN puts Cu's and Ag's filled d levels too high, so such a compound's gap is typically 0.6 to 1.1 eV too narrow, and can close."], "values": {"electron_mass_mₑ": 0.71, "electron_masses_by_direction_mₑ": {"along a": 0.38, "along c": 1.1, "along b": 1.3}, "electron_density_of_states_mass_mₑ": 0.85, "effective_density_of_conduction_states_at_300_K_per_cm3": 2e+19, "conduction_bottom_at": "zone-boundary point k = (0, 1, 0)", "distance_to_the_next_conduction_band_eV": 0.39, "hole_mass_mₑ": 1.2, "hole_masses_by_direction_mₑ": {"along a": 0.92, "along c": 0.99, "along b": 2.8}, "hole_density_of_states_mass_mₑ": 1.7, "effective_density_of_valence_states_at_300_K_per_cm3": 5.5e+19, "valence_top_at": "Γ", "distance_to_the_next_valence_band_eV": 0.0}, "structure": {"cell": {"a": 3.831, "b": 12.573, "c": 10.169}, "sites": [["Ca", "4c", 0, 0.2463, 0.25], ["Ho", "4a", 0, 0, 0], ["Cu", "4c", 0, 0.5233, 0.25], ["S", "4c", 0, 0.9146, 0.25], ["S", "8f", 0, 0.3603, 0.5748]], "relaxed_in": "r²SCAN", "starting_structure": "a calculated one from the Alexandria database"}, "ground_state": {"method": "r²SCAN", "program": "our DFT code", "energy_above_hull_meV_per_atom": 0, "magnetic_order_without_4f_moments": "none"}, "run_times": {"this_property": ["Our DFT code, r²SCAN single point with band energies, 2 runs (12 atoms, 48 k-points, bands at 54 k-points): 25 to 28 s each on 4 vCPUs (Intel Xeon).", "Our DFT code, r²SCAN single point with band energies, 4 runs (12 atoms, 48 k-points): from 17 s to 26 s (both of those: bands at 320 k-points) on 16 vCPUs (Intel Xeon), summing to 83 s.", "BoltzTraP2, band interpolation and Boltzmann transport (12 atoms, 6 bands, 455 irreducible k-points): 16 s on 4 vCPUs (AMD EPYC).", "Together these used 27 vCPU-minutes."]}}